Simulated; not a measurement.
{"formula": "LaHg2Cd", "space_group": "Fm-3m", "property": "orbital make-up of the electronic states", "method": {"name": "r²SCAN, with Löwdin's projections of the states", "program": "our DFT code", "known_error": "In our tests on 61 crystals, our DFT code and VASP agreed within 0.05 eV on a centre and 1 point on a share nine times in ten, but another choice of orbitals often changes a share by 10 to 60% of itself, and typically moves a centre by 0.1 eV, or by 0.3 for an early metal's d and 0.7 for a metal's p."}, "notes": ["Our DFT code projects the states on free atoms' orbitals, made orthogonal by Löwdin's method, and our own script averages over energy, so counts and shares are approximate.", "A shell's centre is the mean energy of the middle 80% of its filled states, over all its element's atoms, and its marks are the means around their 10% and 90% points. Its count includes its share of the bonds, so a formally empty shell has one too.", "In our tests against measurement (in arXiv:1505.05245 and arXiv:2007.11150), r²SCAN put the d states of Zn and Cd 1.6 to 3.2 eV too high.", "Energies are from the Fermi level, and states are counted down to −12 eV, or −17 for La 5d, Hg 5d and Cd 4d. A shell may have gaps between its marks, so its centre is a mean and needn't be a level. Weight in a distant band can pull a mark far out, and the centre too.", "Densities of states are of both spins, and are converged to about 5%, except beside narrow peaks and in dips. Those at the Fermi level are averaged over about 0.1 eV, so beside a steep edge they take in its tail.", "The d shell of La is wide enough to take in part of the neighbours' states, so its weight in the filled states and at the Fermi level can be too high.", "The f shell of La is empty in the free atom, so its count is mixed in from other states, and its weight in the filled states and at the Fermi level depends much on the projection.", "These states are calculated without spin–orbit coupling, which would split Hg 5d."], "caution": "Some of these results are doubtful; see the notes after them.", "values": {"filled_shells": {"La 5d": {"electrons_per_atom": 3.0, "centre_eV": -2.38, "lower_mark_eV": -6.9, "upper_mark_eV": -0.5}, "La 4f": {"electrons_per_atom": 0.2, "centre_eV": -1.6, "lower_mark_eV": -7.0, "upper_mark_eV": -0.1}, "Hg 5d": {"electrons_per_atom": 9.9, "centre_eV": -7.76, "lower_mark_eV": -8.2, "upper_mark_eV": -7.4}, "Cd 4d": {"electrons_per_atom": 10.0, "centre_eV": -9.19, "lower_mark_eV": -9.3, "upper_mark_eV": -8.6}}, "states_at_the_fermi_level_per_eV_per_atom": 0.41, "mean_states_per_eV_per_atom_in_ranges_from_the_fermi_level": {"−1.5 to 0 eV": 0.51, "−0.3 to 0 eV": 0.38, "0 to 0.3 eV": 0.51, "0 to 1.5 eV": 0.56}, "shares_at_the_fermi_level_percent": {"La 5d": 38, "La 4f": 11, "Hg 5d": 2, "the rest": 49}, "states_at_the_fermi_level_per_eV_per_atom_of_its_element": {"La 5d": 0.63, "La 4f": 0.18, "Hg 5d": 0.013, "Cd 4d": 0.006}}, "structure": {"cell": {"a": 7.391}, "sites": [["La", "4a", 0, 0, 0], ["Hg", "8c", 0.25, 0.25, 0.25], ["Cd", "4b", 0.5, 0.5, 0.5]], "relaxed_in": "r²SCAN", "starting_structure": "a calculated one from the Materials Project"}, "ground_state": {"method": "r²SCAN", "program": "our DFT code", "energy_above_hull_meV_per_atom": 0, "magnetic_order": "none"}, "notes_on_the_results": {"notes": ["Within 1.5 eV of the Fermi level the density of states, per eV and atom and averaged over about 0.1 eV, is highest (1.09) at −0.95 eV. It stays above half of that from −1.13 to −0.68 eV. Within 1.5 eV of the Fermi level it is lowest (0.24) at the lower end of that range.", "The rest of the states lies in shells that aren't named, such as most elements' outer s, or in no orbital, as between the atoms. At the Fermi level it is so large that the named shells are a poor description. Most metals' empty p shells aren't projected on, so their neighbours' counts and shares take in part of that weight."]}, "run_times": {"this_property": ["Our DFT code, r²SCAN single point with density of states (4 atoms, 8×8×8 k-mesh, 15×15×15 k-mesh for the density of states): 18 s on 4 vCPUs (Intel Xeon)."]}}